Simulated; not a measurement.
{"formula": "MgCdS2", "space_group": "Cm", "property": "second-order optical susceptibility", "method": {"name": "r²SCAN perturbation theory to third order, for the electrons at low frequency with the ions held", "program": "The DFT code, with our own scripts for the figures over directions", "known_error": "In our tests on 17 crystals with gaps over 1.5 eV in r²SCAN, a main entry was typically 15% from the one measured with infrared light and at worst 3 times it, in NaNO₂, and small entries were far rougher."}, "notes": ["The response has local fields but no excitons, and keeps r²SCAN's own gap, which is about 2.6 eV on its k-mesh, though a mesh can miss the band edges.", "d is half of χ⁽²⁾, in Voigt's notation with x along a, y along b and z normal to both. Symmetry, and Kleinman's at low frequency, gives the entries that aren't listed, and all change sign in the inverted crystal.", "A powder's d is Kurtz and Perry's root mean square over orientations, which ignores phase matching. The largest d is a size, without its sign.", "Miller's ratio is the powder's d over the cube of the mean linear susceptibility.", "The remaining notes are on the crystal's structure and ground state.", "The gap in r²SCAN is typically 20 to 30% too narrow, by our tests."], "structure": {"cell": {"a": 13.527, "b": 4.083, "c": 7.053, "beta": 100.11}, "sites": [["Mg", "2a", 0, 0, 0], ["Mg", "2a", 0.2528, 0, 0.754], ["Cd", "2a", 0.5027, 0, 0.5044], ["Cd", "2a", 0.7496, 0, 0.2451], ["S", "2a", 0.0692, 0, 0.7013], ["S", "2a", 0.3116, 0, 0.4454], ["S", "2a", 0.5583, 0, 0.178], ["S", "2a", 0.816, 0, 0.9287]], "relaxed_in": "r²SCAN", "starting_structure": "a calculated one from the Alexandria database"}, "values": {"powder_d_pm_per_V": 5.61, "largest_d_with_pump_and_harmonic_polarised_alike_pm_per_V": 8.01, "light_polarised_for_that_d": "at θ = 80° from z and φ = 0° from x", "d_pm_per_V": {"d11": -7.27, "d32": 5.84, "d13": 3.89, "d33": -3.26, "d12": 3.18, "d31": -2.76}, "refractive_indices_for_light_polarised": {"at θ = 67° from z and φ = 0° from x": 2.12, "at θ = 23° from z and φ = 180° from x": 2.124, "along b": 2.13}, "miller_ratio_pm_per_V": 0.129}, "ground_state": {"method": "r²SCAN", "program": "dft", "energy_above_hull_meV_per_atom": 17, "magnetic_order": "none"}, "run_times": {"this_property": ["r²SCAN DFPT Raman tensors and χ⁽²⁾ with their ground state (8 atoms, 144 k-points, 320-point k-mesh for the density and further k-points of its own for the field's response): 3.5 min on 16 vCPUs (AMD EPYC)."]}}